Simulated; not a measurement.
{"material": "amorphous Ho₀.₉Zr₀.₁O₁.₁₃N₀.₂₈ on GaN", "family": "amorphous insulators on GaN and silicon carbide", "design": {"channel": "GaN", "host": "Ho", "guest": "Zr", "share": 0.1, "nitrogen": 0.2}, "what": "one cell of amorphous Ho₀.₉Zr₀.₁O₁.₁₃N₀.₂₈", "formula": "Ho37Zr4N11O47", "method": "Quenched from the melt with the learned potential PET-MAD, which also gave the vibrations, and relaxed with its cell in r²SCAN (our DFT code). The gap with vibrations is from one snapshot, so its difference from the gap at rest is noisy. A gap is at Γ. It passes over one filled level for every 20 anions, and up to as many empty ones that are spread over fewer than ten atoms. The optical permittivity is from r²SCAN in VASP.", "check_against_measurements": {"summary": "Barriers for holes were compared with 18 photoemission values from three groups, mostly of simple oxides on GaN. A change of insulator within one group's values was 0.63 eV off, against 1.03 eV for predicting no change, but among the metal oxides alone it was hardly better than predicting no change. Barriers for electrons failed the same check (1.6 eV off, no better than no change), and oxynitrides, the interface's own dipole and the other properties are unchecked.", "properties": {"barrier for holes": {"bar": "missed, with an error in a change of 0.63 eV, where 0.5 was allowed and predicting no change gives 1.03", "least_change_taken_as_resolved": "0.65 eV"}}, "failed": {"barrier for electrons": "an error in a change of 1.63 eV, against a bar of 0.50 and 1.60 for predicting no change"}}, "known_limit": "Against 12 measured cases on GaN and SiC, ten of this method's conduction edges were within about 0.8 eV, as often high as low. MgO's was about 3 eV too low, and that of an oxide of Al and Ti 1.5 eV too high. So a change in the barrier for electrons between insulators was no better than predicting none. Where our DFT code holds a lanthanide's 4f shell in the core, it uses pslibrary's PAW files with an added f projector. That projector was set by agreement with VASP, so a repeat in VASP isn't wholly independent.", "caveats": ["The learned potential treated Ho as Y. DFT has Ho with its 4f shell in the core, so the edges leave out any 4f levels.", "By our own rule, a cell is partly crystallised if its cations' strongest Bragg peak is over half a perfect crystal's. Glassy ones have 0.15 to 0.4 of it, and some lie between.", "The hybrid's gaps of these glasses can miss those of real films by about 2 eV either way. Silica's is 9.9 eV against a measured 8.9 (Afanas'ev and Stesmans, 2000), and MgO's barriers on GaN are 2.3 eV for holes and 0.1 for electrons, against a measured 1.2 and 2.8 (Supardan and colleagues, 2019)."], "quench_ps": 13.8, "partly_crystallised": true, "density_g_cm3": 8.059, "optical_permittivity_zz": 4.196, "gap_ev": {"r2scan": 2.915, "hse06": 3.738, "dielectric_dependent_pbe0": 4.373, "dielectric_dependent_pbe0_with_vibrations": 4.433}, "cations": {"Ho": {"anions_around": 5.946, "median_bond_angstrom": 2.275}, "Zr": {"anions_around": 5.0, "median_bond_angstrom": 2.078}}, "largest_force_left_ev_angstrom": 0.025, "structure_from_learned_potential": {"lattice_angstrom": [[11.612, 0.0, 0.0], [0.0, 11.612, 0.0], [0.0, 0.0, 11.612]], "sites_fractional": [["Ho", 0.4287, 0.377, 0.321], ["Ho", 0.5628, 0.0765, 0.3967], ["Ho", 0.3552, 0.1848, 0.8216], ["Ho", 0.8234, 0.398, 0.6619], ["Ho", 0.7418, 0.5408, 0.3485], ["O", 0.5317, 0.1095, 0.7757], ["O", 0.9124, 0.8583, 0.4507], ["Ho", 0.6754, 0.2626, 0.1579], ["O", 0.3208, 0.2499, 0.0036], ["O", 0.4751, 0.6345, 0.8838], ["O", 0.2969, 0.0281, 0.9208], ["N", 0.8302, 0.7593, 0.6927], ["O", 0.9385, 0.8621, 0.2059], ["Ho", 0.9767, 0.4554, 0.1745], ["O", 0.1494, 0.2765, 0.5589], ["O", 0.7176, 0.1636, 0.3339], ["O", 0.0347, 0.3524, 0.3346], ["O", 0.7191, 0.518, 0.7631], ["Ho", 0.552, 0.5752, 0.0582], ["N", 0.6593, 0.4018, 0.0107], ["Ho", 0.8258, 0.7281, 0.1019], ["O", 0.4065, 0.0109, 0.5055], ["Ho", 0.0502, 0.4009, 0.8831], ["O", 0.5539, 0.1572, 0.0214], ["Ho", 0.4879, 0.9423, 0.6811], ["N", 0.0658, 0.2892, 0.0652], ["Ho", 0.1192, 0.1911, 0.2731], ["Ho", 0.7339, 0.119, 0.6801], ["O", 0.647, 0.0031, 0.5705], ["O", 0.9524, 0.1099, 0.3326], ["O", 0.0792, 0.752, 0.7739], ["O", 0.2077, 0.504, 0.9116], ["O", 0.4592, 0.7434, 0.1047], ["Zr", 0.7845, 0.4898, 0.9256], ["N", 0.8604, 0.4477, 0.4855], ["Ho", 0.0523, 0.4476, 0.4977], ["Ho", 0.7326, 0.8355, 0.5224], ["Zr", 0.1608, 0.1506, 0.9929], ["O", 0.6642, 0.2933, 0.6782], ["O", 0.2585, 0.0924, 0.6852], ["Ho", 0.9195, 0.9049, 0.8215], ["O", 0.5581, 0.4765, 0.4281], ["O", 0.8878, 0.2051, 0.5881], ["Zr", 0.2826, 0.1531, 0.5254], ["Ho", 0.3979, 0.8088, 0.9343], ["Ho", 0.3988, 0.1377, 0.1373], ["Ho", 0.3096, 0.9219, 0.3588], ["O", 0.7825, 0.1181, 0.099], ["Ho", 0.0924, 0.9026, 0.0967], ["O", 0.0557, 0.6413, 0.5022], ["N", 0.1843, 0.0632, 0.4155], ["Ho", 0.5931, 0.2847, 0.8671], ["O", 0.2011, 0.0659, 0.1482], ["O", 0.4058, 0.7482, 0.353], ["O", 0.7039, 0.8814, 0.1158], ["O", 0.9004, 0.6179, 0.2543], ["O", 0.5686, 0.7723, 0.6238], ["Ho", 0.0086, 0.0099, 0.4866], ["Ho", 0.1882, 0.9336, 0.7855], ["Ho", 0.4936, 0.6556, 0.4929], ["N", 0.441, 0.3572, 0.7837], ["N", 0.0388, 0.0336, 0.9417], ["O", 0.9596, 0.7964, 0.9818], ["O", 0.5699, 0.8688, 0.8583], ["O", 0.6724, 0.9289, 0.3535], ["Ho", 0.8103, 0.9999, 0.2472], ["Ho", 0.092, 0.6628, 0.9499], ["Ho", 0.6508, 0.0002, 0.9698], ["Ho", 0.0095, 0.7419, 0.3404], ["O", 0.1487, 0.5537, 0.1636], ["N", 0.2219, 0.7777, 0.0226], ["O", 0.1548, 0.2475, 0.8347], ["O", 0.1734, 0.8137, 0.2735], ["N", 0.9439, 0.5277, 0.994], ["O", 0.4506, 0.9901, 0.256], ["O", 0.9975, 0.4986, 0.7018], ["O", 0.2819, 0.2883, 0.2422], ["O", 0.7162, 0.6486, 0.9594], ["Ho", 0.2907, 0.686, 0.1843], ["Ho", 0.5762, 0.802, 0.2473], ["Ho", 0.5109, 0.378, 0.6008], ["Ho", 0.2528, 0.4073, 0.0898], ["N", 0.0284, 0.9925, 0.6779], ["O", 0.3432, 0.8412, 0.7509], ["O", 0.5145, 0.2351, 0.2517], ["O", 0.4017, 0.5022, 0.1685], ["N", 0.7904, 0.0513, 0.8491], ["O", 0.6654, 0.6382, 0.192], ["Ho", 0.8596, 0.2712, 0.3923], ["Ho", 0.3581, 0.5254, 0.7912], ["O", 0.8766, 0.322, 0.8427], ["Ho", 0.6531, 0.7038, 0.7844], ["Zr", 0.9787, 0.6739, 0.6593], ["Ho", 0.0533, 0.1787, 0.6939], ["Ho", 0.8941, 0.1647, 0.9631], ["O", 0.4188, 0.2626, 0.4833], ["O", 0.6609, 0.7008, 0.4158], ["O", 0.7992, 0.3826, 0.2422], ["O", 0.4073, 0.5379, 0.6123]]}, "structure_after_r2scan": {"lattice_angstrom": [[11.592, 0.23, -0.003], [0.23, 11.303, 0.303], [-0.003, 0.303, 11.608]], "sites_fractional": [["Ho", 0.422, 0.3771, 0.3214], ["Ho", 0.5591, 0.0758, 0.3943], ["Ho", 0.3617, 0.1869, 0.8245], ["Ho", 0.818, 0.4059, 0.6658], ["Ho", 0.7398, 0.5392, 0.3492], ["O", 0.5421, 0.1171, 0.7773], ["O", 0.9105, 0.8608, 0.4534], ["Ho", 0.6784, 0.2669, 0.1596], ["O", 0.3186, 0.2487, 1.0], ["O", 0.4839, 0.6385, 0.8894], ["O", 0.3158, 0.0181, 0.9268], ["N", 0.8318, 0.7644, 0.6974], ["O", 0.9328, 0.863, 0.2043], ["Ho", 0.9768, 0.4536, 0.1738], ["O", 0.1336, 0.2649, 0.5746], ["O", 0.7181, 0.164, 0.336], ["O", 0.0378, 0.3501, 0.3364], ["O", 0.7148, 0.5227, 0.7676], ["Ho", 0.5536, 0.5795, 0.0627], ["N", 0.6662, 0.4079, 0.0098], ["Ho", 0.8209, 0.7372, 0.1086], ["O", 0.4031, 0.0056, 0.4918], ["Ho", 0.059, 0.3985, 0.8692], ["O", 0.5549, 0.1693, 0.0178], ["Ho", 0.4741, 0.9487, 0.6771], ["N", 0.0723, 0.2798, 0.0678], ["Ho", 0.1176, 0.1878, 0.2665], ["Ho", 0.7197, 0.1182, 0.681], ["O", 0.6372, 0.0065, 0.5699], ["O", 0.9525, 0.1092, 0.3235], ["O", 0.0808, 0.7448, 0.7808], ["O", 0.2113, 0.5026, 0.904], ["O", 0.4586, 0.7474, 0.1085], ["Zr", 0.7865, 0.5046, 0.928], ["N", 0.8588, 0.4413, 0.4867], ["Ho", 0.0468, 0.4411, 0.4991], ["Ho", 0.728, 0.8358, 0.5229], ["Zr", 0.1687, 0.1435, 0.9946], ["O", 0.662, 0.3038, 0.675], ["O", 0.3002, 0.0695, 0.6907], ["Ho", 0.9238, 0.898, 0.8228], ["O", 0.5493, 0.4766, 0.427], ["O", 0.882, 0.1722, 0.5752], ["Zr", 0.2736, 0.1438, 0.5309], ["Ho", 0.3996, 0.8238, 0.9414], ["Ho", 0.4062, 0.1441, 0.1385], ["Ho", 0.301, 0.9298, 0.3401], ["O", 0.7832, 0.1224, 0.0987], ["Ho", 0.0884, 0.8964, 0.098], ["O", 0.0579, 0.636, 0.502], ["N", 0.1765, 0.0608, 0.4197], ["Ho", 0.5947, 0.3012, 0.8644], ["O", 0.2121, 0.0513, 0.1568], ["O", 0.4024, 0.7509, 0.3471], ["O", 0.6976, 0.8897, 0.117], ["O", 0.9013, 0.6172, 0.2566], ["O", 0.5648, 0.7761, 0.6215], ["Ho", 0.0017, 0.015, 0.4954], ["Ho", 0.1945, 0.9261, 0.7947], ["Ho", 0.4922, 0.6616, 0.4915], ["N", 0.4374, 0.3693, 0.7871], ["N", 0.0463, 0.0297, 0.9402], ["O", 0.9597, 0.7926, 0.9884], ["O", 0.5682, 0.8785, 0.8557], ["O", 0.6706, 0.9282, 0.3544], ["Ho", 0.8096, 0.0033, 0.2522], ["Ho", 0.0954, 0.6558, 0.9607], ["Ho", 0.6486, 0.0081, 0.9624], ["Ho", 0.0065, 0.7422, 0.3427], ["O", 0.1454, 0.5557, 0.15], ["N", 0.2231, 0.7784, 0.0193], ["O", 0.1622, 0.2342, 0.8287], ["O", 0.1687, 0.8078, 0.2708], ["N", 0.9508, 0.5139, 0.9859], ["O", 0.4566, 0.9901, 0.2522], ["O", 0.9933, 0.4998, 0.6997], ["O", 0.2848, 0.2835, 0.2378], ["O", 0.7187, 0.6619, 0.9641], ["Ho", 0.292, 0.6843, 0.183], ["Ho", 0.5725, 0.8079, 0.2479], ["Ho", 0.4961, 0.3795, 0.5998], ["Ho", 0.2542, 0.4075, 0.0828], ["N", 0.0433, 0.9859, 0.6827], ["O", 0.3465, 0.823, 0.7568], ["O", 0.5164, 0.2383, 0.2536], ["O", 0.3993, 0.5014, 0.1624], ["N", 0.7963, 0.0507, 0.8486], ["O", 0.6655, 0.6413, 0.1942], ["Ho", 0.8596, 0.2655, 0.3933], ["Ho", 0.3607, 0.5502, 0.7905], ["O", 0.903, 0.2989, 0.817], ["Ho", 0.6457, 0.7148, 0.7866], ["Zr", 0.9848, 0.6801, 0.6587], ["Ho", 0.0294, 0.1736, 0.7084], ["Ho", 0.8973, 0.1602, 0.9626], ["O", 0.3998, 0.2673, 0.4884], ["O", 0.6617, 0.6994, 0.4196], ["O", 0.8009, 0.3842, 0.2412], ["O", 0.4011, 0.5477, 0.6103]]}, "run_times": ["r²SCAN and HSE06 on the channel's crystal in our DFT code (4 atoms): 11 s on 16 vCPUs (Intel Xeon).", "melt, quench and vibrations of the glass with PET-MAD, 6 runs (99 atoms): 1,332 to 1,578 s each on 4 vCPUs (AMD EPYC).", "r²SCAN relaxation of the glass in our DFT code, 6 runs (99 atoms): 191 to 826 s each on 16 vCPUs (Intel Xeon).", "levels of the glass in our DFT code, once with HSE06 and twice with dielectric-dependent PBE0, 6 runs (99 atoms): 366 to 598 s each on 16 vCPUs (Intel Xeon).", "melt and quench of the insulator on the channel with PET-MAD, 10 runs (282 atoms): 505 to 1,393 s each on 16 vCPUs (AMD EPYC, Intel Xeon).", "r²SCAN relaxation of the stack in our DFT code, 10 runs (372 atoms): 559 to 1,793 s each on 16 vCPUs (Intel Xeon)."]}